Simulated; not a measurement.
{"material": "amorphous SiO₂/largely crystalline HfO₂ with an oxide layer of 75% Mg and 25% Y", "family": "dipole layers between amorphous silica and largely crystalline hafnia", "design": {"dopant": "Mg", "codopant": "Y", "share": 25}, "added_cations_1e14_per_cm2": {"Mg": 5.44, "Y": 1.81}, "method": "Learned potentials made this structure. NEP89 quenched the two films, and PET-MAD relaxed them, and then, with every mass set to 25 u, melted the middle of the stack at 5000 K, held it at 3200 K for 4.5 ps, cooled it to 1400 K in 9 ps and then to 100 K, and relaxed it. r²SCAN at 500 eV (PAW, Γ point, dipole correction) then relaxed it for up to 12 steps, towards 0.12 eV/Å. Atoms tagged 0 stayed where the potentials put them, and those tagged 2 moved as one body. The undoped stacks' and crystalline oxides' values were calculated beforehand in the DFT code, with the same PAW files. A threshold shift is the vacuum step of a blank, which is the same stack with a layer of HfO₂, less this stack's.", "check_against_measurements": "This method missed its check: for six elements, differences between mean shifts were 0.32 V off, where 0.25 was allowed and predicting no change gives 0.44. That supports a large change's direction, and not its size. The other quantities are unchecked. Measured with Y alone, in other stacks: −0.14 V for 0.1 nm of its oxide, and −0.22 V for 0.7 nm (Zheng et al., IEEE Transactions on Electron Devices, 2022).", "limits": "There is no silicon channel, gate metal or fixed charge, and the layer was put at the interface by hand. The potentials have no explicit long-range electrostatics. PET-MAD's energies favour large dipoles more than r²SCAN's do, so it probably exaggerates differences between layers. The slab's free faces can set its gap. The melt's height is fixed by an assumed volume for each oxide, which the added thickness mostly repeats.", "note": "This is one small glass. Its step scatters from glass to glass by 0.6 to 1.2 V, depending on the layer, so only the mean of many is a prediction. A state's shares are as the DFT code divides it among the atoms, and another division would give other shares.", "zero_of_the_shifts": "The blank only adds HfO₂ to HfO₂, which should shift nothing, yet its vacuum step lies 0.26 ± 0.05 V from that of the stack with no layer, for an unknown cause. So the zero of these shifts is unsure by about that much, and those from the blank were mostly more negative than the measured ones.", "threshold_shift_of_all_cells_V": {"mean": -0.3, "standard_error": 0.068, "cells": 128, "mean_from_the_stack_with_no_layer": -0.035}, "r2SCAN": {"vacuum_step_hafnia_less_silica_eV": -0.134, "slab_gap_eV": 3.532, "highest_filled_state_shares": {"O": 0.95, "Si": 0.0, "Hf": 0.05, "Mg": 0.0, "Y": 0.0}, "lowest_empty_state_shares": {"O": 0.62, "Si": 0.16, "Hf": 0.07, "Mg": 0.12, "Y": 0.04}, "threshold_shift_V": -0.873, "largest_force_left_eV_per_angstrom": 0.242, "dopants": {"Mg": {"effective_coordination_number": 4.16, "oxygen_bond_angstrom": 2.027, "share_of_its_oxygens_on_Si": 0.55, "share_of_its_oxygens_on_Hf": 0.68}, "Y": {"effective_coordination_number": 5.04, "oxygen_bond_angstrom": 2.237, "share_of_its_oxygens_on_Si": 0.55, "share_of_its_oxygens_on_Hf": 0.64}}, "Si_O_Si_bridges": 39, "oxygens_on_one_Si": 18, "O_O_bonds": 0}, "structure_from_the_learned_potentials": {"cell_angstrom": [10.5, 10.5, 28.0], "elements": "O Si O Si O O O O O O Si O Si O O O O Si O Si O O O Si O O Si O O O O Si Si Si O O Si O Si O O O O O O O Si Si Si O Si O Si Si O Si O O O O Si O Si Si O O O O O O Si O O Hf O O Hf Hf Hf Hf O Hf O O Hf O Hf Hf Hf Hf O Hf O O O Hf O O Hf Hf O O O O O O O O O O O Hf Hf O O O O O Hf O Hf Hf O Hf Hf O O O Hf O O O O O O O Hf O O O O O O O Mg Mg Mg O Y O O O Mg O O Mg O Mg O Y O", "tags": "01110011101001001010010001100110000011100011000111010000011110111111101121121222211212222111122112211222212212121121222121121112222112111112121111111111111111111", "positions_angstrom": [[3.092, 1.121, 7.423], [9.798, 9.596, 13.78], [6.604, 7.252, 11.005], [6.815, 9.547, 13.253], [2.183, 6.984, 5.632], [3.866, 6.94, 7.673], [1.8, 2.095, 9.551], [0.28, 9.252, 12.528], [1.81, 1.872, 12.163], [9.058, 6.115, 8.341], [3.233, 9.715, 10.321], [5.565, 9.463, 7.265], [1.804, 0.98, 8.389], [0.663, 7.57, 10.428], [3.583, 2.873, 5.609], [0.832, 9.074, 6.271], [9.336, 5.829, 11.582], [8.568, 6.41, 6.831], [2.122, 10.014, 9.159], [7.041, 9.083, 7.826], [3.903, 4.361, 7.906], [1.372, 6.824, 12.854], [1.005, 6.893, 7.944], [4.42, 4.039, 6.392], [9.868, 6.897, 5.942], [7.119, 9.112, 9.416], [1.476, 2.835, 13.405], [9.535, 0.22, 5.262], [8.294, 2.97, 7.892], [0.261, 5.044, 9.724], [3.699, 0.691, 10.801], [8.001, 0.454, 5.795], [0.483, 0.132, 5.997], [3.167, 1.306, 5.818], [6.786, 10.088, 5.057], [8.024, 4.979, 6.208], [5.284, 7.317, 14.509], [7.662, 4.879, 10.015], [6.437, 5.666, 10.799], [7.524, 7.674, 7.073], [7.779, 2.079, 5.617], [0.487, 0.898, 7.444], [6.108, 9.704, 11.805], [5.052, 2.913, 15.403], [7.997, 10.326, 7.324], [5.934, 3.531, 6.599], [3.774, 6.914, 6.028], [9.2, 5.558, 9.932], [2.792, 2.05, 10.873], [4.551, 8.812, 9.932], [7.532, 3.424, 6.54], [2.619, 8.818, 11.535], [3.947, 5.738, 8.779], [5.308, 9.598, 5.668], [4.627, 8.132, 5.317], [0.841, 7.464, 6.42], [4.285, 0.281, 5.25], [5.131, 5.63, 9.832], [6.31, 0.175, 14.251], [4.581, 0.507, 16.502], [8.395, 3.75, 15.504], [4.343, 5.45, 5.564], [1.139, 6.39, 9.432], [6.049, 8.717, 10.552], [8.17, 1.518, 16.996], [6.56, 8.011, 13.741], [5.981, 4.91, 12.124], [2.687, 5.964, 9.825], [3.67, 3.352, 11.042], [1.712, 0.873, 5.186], [1.2, 8.118, 11.88], [8.08, 2.497, 11.641], [3.661, 3.143, 20.936], [9.339, 6.121, 18.969], [6.999, 9.813, 16.993], [8.861, 8.389, 22.89], [1.077, 4.726, 17.101], [10.158, 3.138, 22.519], [2.247, 8.391, 21.418], [4.91, 3.139, 22.52], [6.382, 10.139, 21.128], [6.492, 1.141, 15.923], [5.158, 5.893, 18.375], [8.91, 6.638, 20.933], [10.394, 7.765, 16.459], [8.861, 1.391, 22.89], [10.158, 6.638, 22.518], [10.159, 10.138, 22.519], [7.495, 1.389, 21.415], [3.422, 2.114, 16.315], [4.337, 8.256, 17.815], [3.388, 9.297, 16.493], [8.545, 4.876, 14.283], [8.91, 10.138, 20.933], [3.612, 8.392, 22.894], [5.249, 4.648, 16.806], [1.84, 8.127, 15.911], [3.612, 4.895, 22.895], [2.246, 4.892, 21.419], [3.282, 6.677, 18.746], [9.608, 8.311, 14.701], [0.802, 4.889, 22.941], [3.612, 1.392, 22.893], [8.862, 4.89, 22.891], [1.133, 6.641, 21.13], [8.671, 6.841, 17.24], [8.912, 3.139, 20.932], [6.055, 8.388, 22.939], [10.084, 9.308, 17.717], [6.383, 3.138, 21.13], [7.749, 2.527, 14.566], [4.909, 10.138, 22.52], [10.364, 5.291, 13.361], [7.518, 1.456, 19.355], [6.054, 1.388, 22.941], [4.413, 3.127, 17.806], [1.132, 3.139, 21.131], [1.133, 10.141, 21.13], [7.496, 4.889, 21.415], [7.308, 4.056, 16.699], [2.245, 1.39, 21.419], [8.352, 10.315, 18.461], [0.686, 6.581, 17.968], [7.495, 8.389, 21.415], [1.171, 10.353, 18.802], [2.381, 4.948, 19.228], [9.834, 3.421, 16.241], [3.661, 10.14, 20.935], [4.909, 6.638, 22.519], [6.382, 6.638, 21.128], [3.661, 6.642, 20.934], [7.849, 4.803, 19.261], [7.713, 8.463, 19.263], [0.804, 8.389, 22.943], [10.132, 0.517, 14.474], [2.321, 1.301, 19.375], [8.703, 2.921, 18.553], [10.24, 4.342, 18.636], [10.084, 1.214, 18.614], [0.804, 1.388, 22.943], [4.413, 8.586, 14.993], [6.054, 4.888, 22.941], [3.078, 5.487, 16.624], [2.14, 8.492, 19.231], [7.286, 3.722, 12.939], [7.99, 2.764, 9.754], [8.99, 1.643, 13.16], [1.951, 0.268, 16.913], [6.508, 7.704, 17.611], [1.819, 2.915, 17.288], [0.548, 5.768, 15.29], [5.857, 6.415, 15.736], [2.45, 6.526, 14.867], [8.386, 9.94, 12.988], [1.98, 2.202, 14.79], [2.982, 3.095, 19.088], [10.375, 3.205, 13.342], [0.357, 1.549, 16.146], [4.172, 6.408, 13.736], [3.616, 5.224, 11.988], [1.979, 4.396, 13.229]]}, "structure_after_r2SCAN": {"cell_angstrom": [10.5, 10.5, 28.0], "elements": "O Si O Si O O O O O O Si O Si O O O O Si O Si O O O Si O O Si O O O O Si Si Si O O Si O Si O O O O O O O Si Si Si O Si O Si Si O Si O O O O Si O Si Si O O O O O O Si O O Hf O O Hf Hf Hf Hf O Hf O O Hf O Hf Hf Hf Hf O Hf O O O Hf O O Hf Hf O O O O O O O O O O O Hf Hf O O O O O Hf O Hf Hf O Hf Hf O O O Hf O O O O O O O Hf O O O O O O O Mg Mg Mg O Y O O O Mg O O Mg O Mg O Y O", "tags": "01110011101001001010010001100110000011100011000111010000011110111111101121121222211212222111122112211222212212121121222121121112222112111112121111111111111111111", "positions_angstrom": [[3.092, 1.121, 7.423], [9.658, 9.717, 13.529], [6.486, 7.364, 10.992], [6.753, 9.679, 13.056], [2.183, 6.984, 5.632], [3.866, 6.94, 7.673], [1.803, 2.172, 9.456], [0.269, 9.462, 12.374], [1.483, 1.988, 11.976], [9.058, 6.115, 8.341], [3.184, 9.775, 10.341], [5.565, 9.463, 7.265], [1.804, 0.98, 8.389], [0.692, 7.657, 10.375], [3.583, 2.873, 5.609], [0.832, 9.074, 6.271], [9.214, 6.12, 11.535], [8.568, 6.41, 6.831], [2.066, 10.045, 9.181], [7.041, 9.083, 7.826], [3.903, 4.361, 7.906], [1.184, 7.015, 12.884], [1.005, 6.893, 7.944], [4.42, 4.039, 6.392], [9.868, 6.897, 5.942], [7.099, 9.146, 9.405], [1.066, 2.972, 13.173], [9.535, 0.22, 5.262], [8.294, 2.97, 7.892], [0.217, 5.124, 9.808], [3.568, 0.756, 10.866], [8.001, 0.454, 5.795], [0.483, 0.132, 5.997], [3.167, 1.306, 5.818], [6.786, 10.088, 5.057], [8.024, 4.979, 6.208], [5.024, 7.712, 14.357], [7.639, 4.967, 10.06], [6.383, 5.781, 10.788], [7.524, 7.674, 7.073], [7.779, 2.079, 5.617], [0.487, 0.898, 7.444], [5.94, 9.876, 11.675], [4.094, 4.085, 14.91], [7.997, 10.326, 7.324], [5.934, 3.531, 6.599], [3.774, 6.914, 6.028], [9.162, 5.676, 9.947], [2.663, 2.117, 10.855], [4.48, 8.91, 9.832], [7.532, 3.424, 6.54], [2.631, 8.845, 11.549], [3.947, 5.738, 8.779], [5.308, 9.598, 5.668], [4.627, 8.132, 5.317], [0.841, 7.464, 6.42], [4.285, 0.281, 5.25], [5.2, 5.66, 9.712], [6.477, 0.34, 14.106], [4.348, 1.046, 15.962], [8.07, 4.007, 15.39], [4.343, 5.45, 5.564], [1.152, 6.418, 9.45], [5.955, 8.812, 10.486], [8.028, 1.744, 16.896], [6.386, 8.199, 13.592], [5.851, 5.072, 12.111], [2.695, 5.959, 9.833], [3.561, 3.384, 11.134], [1.712, 0.873, 5.186], [1.158, 8.239, 11.835], [7.749, 2.548, 11.576], [3.263, 3.513, 20.74], [8.952, 6.523, 18.793], [6.702, 10.079, 16.945], [8.464, 8.76, 22.694], [0.774, 5.086, 17.058], [9.761, 3.508, 22.322], [1.849, 8.761, 21.221], [4.513, 3.509, 22.324], [5.984, 10.509, 20.932], [6.405, 1.19, 15.848], [4.768, 6.306, 18.192], [8.513, 7.008, 20.736], [10.087, 8.144, 16.318], [8.463, 1.762, 22.694], [9.76, 7.008, 22.322], [9.762, 10.508, 22.323], [7.098, 1.759, 21.218], [3.135, 2.66, 15.896], [3.969, 8.725, 17.569], [3.103, 9.76, 16.196], [8.282, 5.085, 14.153], [8.513, 10.508, 20.737], [3.215, 8.762, 22.697], [4.903, 5.085, 16.575], [1.548, 8.562, 15.718], [3.214, 5.265, 22.698], [1.848, 5.262, 21.222], [2.877, 7.085, 18.488], [9.42, 8.43, 14.439], [0.405, 5.259, 22.744], [3.214, 1.762, 22.697], [8.464, 5.26, 22.695], [0.736, 7.011, 20.933], [8.338, 7.246, 17.041], [8.514, 3.509, 20.736], [5.657, 8.758, 22.742], [9.778, 9.74, 17.504], [5.986, 3.508, 20.933], [7.433, 2.739, 14.502], [4.512, 10.508, 22.323], [10.137, 5.509, 13.323], [7.132, 1.813, 19.156], [5.656, 1.758, 22.745], [4.217, 3.431, 17.457], [0.735, 3.509, 20.935], [0.735, 10.511, 20.934], [7.099, 5.259, 21.219], [6.881, 4.342, 16.461], [1.848, 1.76, 21.222], [8.111, 10.654, 18.452], [0.326, 6.994, 17.828], [7.098, 8.759, 21.219], [0.911, 10.733, 18.617], [2.036, 5.284, 18.997], [9.485, 3.697, 16.167], [3.263, 10.51, 20.738], [4.512, 7.008, 22.322], [5.984, 7.008, 20.932], [3.264, 7.012, 20.738], [7.491, 5.176, 19.043], [7.466, 8.744, 19.114], [0.406, 8.759, 22.746], [9.82, 0.636, 14.297], [2.002, 1.717, 19.171], [8.45, 3.247, 18.471], [9.903, 4.733, 18.526], [9.773, 1.552, 18.692], [0.406, 1.758, 22.746], [4.213, 9.051, 14.732], [5.656, 5.258, 22.744], [2.685, 6.045, 16.575], [1.774, 8.864, 19.056], [7.105, 3.856, 12.844], [7.858, 2.843, 9.724], [8.63, 1.722, 13.075], [1.65, 0.636, 16.732], [6.135, 8.004, 17.551], [1.597, 3.316, 17.003], [0.282, 6.029, 15.208], [5.552, 6.872, 15.638], [2.147, 6.913, 14.775], [8.304, 9.95, 12.613], [1.566, 2.338, 14.556], [2.819, 3.441, 18.834], [9.982, 3.351, 13.177], [0.057, 1.798, 15.9], [3.903, 6.802, 13.622], [3.542, 5.201, 12.201], [1.591, 4.522, 13.02]]}, "run_times": ["melt and quench of 2 cells with the learned potential PET-MAD, 64 runs (161 atoms): 2,203 to 5,291 s each on 4 vCPUs (AMD EPYC, Intel Xeon).", "r²SCAN relaxation, 128 runs (161 atoms): 107 to 1,640 s each on 16 vCPUs (AMD EPYC, Intel Xeon).", "HSE06 single point, 4 runs (161 atoms): 355 to 599 s each on 16 vCPUs (AMD EPYC)."]}